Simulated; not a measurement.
{"formula": "Cs2BrClF8", "space_group": "Immm", "property": "spin–orbit splittings at the band edges", "method": {"name": "r²SCAN with spin–orbit coupling", "program": "dft", "known_error": "In our tests on 11 semiconductors with no atom heavier than tellurium, r²SCAN's split-off energies were typically 5% under the measured ones (in Carrier and Wei, arXiv:cond-mat/0403409), while its gaps are usually too narrow, and its spin splittings have had only one test against measurement (Sakano et al., arXiv:1205.3005)."}, "notes": ["The bands, and so the gap, were made self-consistent with spin–orbit coupling, with no atom moved.", "The crystal has an inversion, which with time reversal keeps every level twofold, so no band's spins are split.", "Coordinates of k are in the reciprocal axes of the conventional cell.", "The remaining notes are on the crystal's structure and ground state.", "The gap of a halide in r²SCAN is typically 25 to 35% too narrow, by our tests."], "structure": {"cell": {"a": 5.525, "b": 6.833, "c": 12.156}, "sites": [["Cs", "4i", 0, 0, 0.2839], ["Br", "2b", 0, 0.5, 0.5], ["Cl", "2d", 0.5, 0, 0.5], ["F", "4h", 0, 0.2215, 0.5], ["F", "4j", 0.5, 0, 0.1584], ["F", "8l", 0, 0.3138, 0.1069]], "relaxed_in": "r²SCAN", "starting_structure": "a calculated one, made by putting other elements into a structure from the Materials Project or the Crystallography Open Database and relaxing it with the learned potential PET-OMat"}, "values": {"r²SCAN_gap_without_the_coupling_eV": 3.83, "r²SCAN_gap_with_the_coupling_eV": 3.83, "valence_top_at": "zone-boundary point k = (0, 0, 1)", "conduction_bottom_at": "Γ", "valence_spin_splitting_meV": 0, "valence_spin_splitting_coefficient_α_eV_Å": 0, "conduction_spin_splitting_meV": 0, "conduction_spin_splitting_coefficient_α_eV_Å": 0}, "ground_state": {"method": "r²SCAN", "program": "dft", "energy_above_hull_meV_per_atom": 23, "magnetic_order": "none"}, "notes_on_the_results": {"notes": ["Without the coupling, the conduction edge at Γ has three levels within 262 meV. With it, the second pair of levels there lies 209 meV higher than the first, and the third 260 meV higher. The closest fit to one threefold level has a split-off energy of 11 meV. That doesn't count as a value, since unrelated levels can fit so small an energy by chance.", "Without the coupling, the valence edge isn't a threefold level that lies clear of the other bands, so it gets no split-off energy."]}, "run_times": {"this_property": ["r²SCAN+SOC single point with band energies (12 atoms, 48 k-points, with a search for the band edges over many further k-points): 16 s on 16 vCPUs (Intel Xeon)."]}}